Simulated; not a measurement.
{"subject": "Diffusion of Re along the coincidence interface of Rh(111) with O-terminated α-quartz SiO2(0001)", "series": ["Solutes and the host's own atoms diffusing along the coincidence interface of Rh(111) with O-terminated α-quartz SiO2(0001), in which the moving element changes", "Diffusion of Re along interfaces of Rh (fcc), in which the liner or cap changes"], "method": "Plane-wave PAW r²SCAN, at a cutoff of 540 eV, with no spin–orbit coupling, zero-point energy, tunnelling or entropy. The periodic cell has 160 sites and one defect, 9.7 Å from its images. Its size is fixed, as are the atoms at its second interface, 14.8 Å away through the Rh and 11.1 Å on the other side. The perfect crystal's cell has 108 sites, and meshes that are about as dense. A learned potential proposed the defect's forms and the hops between them, some of several atoms at once, from 4.5 Å into the Rh, where heights are negative, to 1.0 Å beyond the interface. The guest wasn't tried on the sites of the SiO2 or inside that, where it may lie lower. An optimiser of ours then relaxed on r²SCAN's forces the forms that might be lowest, and the forms and saddles of the lowest routes, aiming at 0.03 eV/Å, on 6 k-points and with a Gaussian smearing of 0.25 eV. Those runs had no spin. It passed by those of the host's hops that the potential, corrected by the case's DFT results, put about 0.3 eV or more under their route's top. For some lesser hop it found only a path that stays under the route's top, and no saddle. Hops in which atoms pass from site to site in a ring round the cell were left out. Each relaxed hop was traced from end to end, in steps that move no atom by more than about 1 Å, so a short one may have no points but its ends and its top. No frequencies were calculated. Each energy is a single point on 28 k-points, with a search for lower electronic states, extrapolated from a smearing of 0.15 eV. There the program solves a few k-points and interpolates to the rest, and the search's trials take a coarser mesh. The other methods are such single points on r²SCAN's deciding structures, on 28 k-points, scaled to their own volume of Rh: PBEsol (510 eV, lengths × 0.9943) and RPBE (510 eV, lengths × 1.0142). Lengths, charges and moments are r²SCAN's. A route is a chain of hops that carries Re on without end, at least partly along the named direction, and its migration barrier is its highest point over that defect's lowest form. A guest and its vacancy or extra atom travel together, within about half the cell's width, so routes on which they part are left out. Each activation energy counts from the lowest state in its own cell, so where the interface binds the mover it can have a higher one than the crystal and still carry more. An activation energy adds the cost of forming that defect from the lowest state of Re in the same cell, with the host's atoms taken from or given to the perfect crystal.", "known_errors": "In random cases without a gap, a second search, twice as hard and on another potential, changed the easiest direction's value by 0.03 eV on average (2% of the mean value), and by over 0.1 eV in 4 of 32, and the other direction's by 0.02 eV on average (1% of the mean value), and by over 0.1 eV in 3 of 32. In tests, mostly of metals' grain boundaries, a new search in a cell of about twice the area changed the easiest direction's value by 0.15 eV on average (8% of the mean value), and by over 0.1 eV in 7 of 12, and the other direction's by 0.13 eV on average (6% of the mean value), and by over 0.1 eV in 3 of 11. One ordered boundary or interface at 0 K isn't a real one, which is more disordered and has many routes.", "lab_check": "This sort missed its lab check, of activation energies along wires' interfaces. Differences between liners or caps were off by 0.39 eV, or 128% of their measured size. Real liners and caps are often amorphous, and ours are crystals.", "clean_interface": {"method": "r²SCAN", "surface_cells_of_wire_and_partner": [13, 4], "angle_between_their_shortest_lattice_vectors_deg": 13.9, "wire_strain_percent": 0, "partner_principal_strains_percent": [-1.5, -1.5], "wire_thickness_A": 14.8, "partner_thickness_A": 11.1, "wire_atoms_in_a_full_layer": 13, "wire_atoms_added_at_the_interface": 1, "wires_outer_layers": [{"atoms": 1, "spacing_from_the_partners_first_layer_A": -0.61}, {"atoms": 13, "spacing_from_the_partners_first_layer_A": 1.71}], "pairs_across_the_interface": {"Rh-O": {"shortest_A": 1.97, "within_2.5_A": {"pairs_per_nm2": 20.9, "mean_A": 2.13}}, "Rh-Si": {"shortest_A": 2.73, "within_3.04_A": {"pairs_per_nm2": 3.7, "mean_A": 2.9}}}, "work_of_parting_one_layer_within_the_wire_J_m2": 4.72, "found_by": "learned potentials' searches over translations and the number of the wire's atoms, with the lowest forms relaxed in r²SCAN. The orientation and termination were chosen, and the interface was kept sharp."}, "doubts": ["Some of these results are doubtful; see the notes after them."], "in_the_perfect_crystal": [{"defect": "Re on a site", "searched": {"PET-MAD": {"starts": 5, "forms": 1}, "r²SCAN": {"forms": 1}}, "forms": [{"form": "A", "Re": {"neighbours_A": {"Rh": [2.66, 2.66, 2.66, 2.66, 2.66, 2.66, 2.66, 2.66, 2.66, 2.66, 2.66, 2.66]}, "next_atom_beyond_those_A": 3.81, "Voronoi_volume_A3": 13.4, "from_the_nearest_Rh_site_A": 0.0, "Bader_charge_e": 0.66}, "over_the_lowest_form_eV": {"r²SCAN": 0.0}}], "lowest_form_over_the_lowest_state_of_Re_here_eV": {"r²SCAN": 0.0, "PBEsol": 0.0, "RPBE": 0.0}}, {"defect": "Re in place of Rh, with one Rh vacancy", "searched": {"PET-MAD": {"starts": 20, "forms": 6, "paths": 10}, "r²SCAN": {"forms": 5, "paths": 1}}, "forms": [{"form": "A", "Re": {"neighbours_A": {"Rh": [2.65, 2.65, 2.65, 2.65, 2.67, 2.67, 2.67, 2.68, 2.68, 2.68, 2.68, 2.7]}, "next_atom_beyond_those_A": 3.79, "Voronoi_volume_A3": 13.4, "from_the_nearest_Rh_site_A": 0.03, "Bader_charge_e": 0.67}, "emptiest_Rh_site_before_it_was_emptied": {"neighbours_A": {"Rh": [2.69, 2.69, 2.69, 2.69, 2.69, 2.69, 2.69, 2.69, 2.69, 2.69, 2.69, 2.69]}, "next_atom_beyond_those_A": 3.8, "Voronoi_volume_A3": 13.7}, "nearest_atom_to_that_site_now_A": 2.64, "Re_to_that_A": 5.34, "over_the_lowest_form_eV": {"r²SCAN": 0.0}}, {"form": "B", "Re": {"neighbours_A": {"Rh": [2.66, 2.66, 2.66, 2.66, 2.66, 2.66, 2.66, 2.67, 2.67, 2.67, 2.67, 2.67]}, "next_atom_beyond_those_A": 3.81, "Voronoi_volume_A3": 13.4, "from_the_nearest_Rh_site_A": 0.0, "Bader_charge_e": 0.66}, "emptiest_Rh_site_before_it_was_emptied": {"neighbours_A": {"Rh": [2.69, 2.69, 2.69, 2.69, 2.69, 2.69, 2.69, 2.69, 2.69, 2.69, 2.69, 2.69]}, "next_atom_beyond_those_A": 3.8, "Voronoi_volume_A3": 13.7}, "nearest_atom_to_that_site_now_A": 2.63, "Re_to_that_A": 7.11, "over_the_lowest_form_eV": {"r²SCAN": 0.03}}, {"form": "C", "Re": {"neighbours_A": {"Rh": [2.65, 2.65, 2.65, 2.65, 2.66, 2.66, 2.66, 2.66, 2.68, 2.68, 2.68, 2.68]}, "next_atom_beyond_those_A": 3.8, "Voronoi_volume_A3": 13.4, "from_the_nearest_Rh_site_A": 0.02, "Bader_charge_e": 0.65}, "emptiest_Rh_site_before_it_was_emptied": {"neighbours_A": {"Rh": [2.69, 2.69, 2.69, 2.69, 2.69, 2.69, 2.69, 2.69, 2.69, 2.69, 2.69, 2.69]}, "next_atom_beyond_those_A": 3.8, "Voronoi_volume_A3": 13.7}, "nearest_atom_to_that_site_now_A": 2.64, "Re_to_that_A": 3.78, "over_the_lowest_form_eV": {"r²SCAN": 0.07}}, {"form": "D", "Re": {"neighbours_A": {"Rh": [2.62, 2.62, 2.62, 2.62, 2.64, 2.66, 2.66, 2.67, 2.67, 2.67, 2.67]}, "next_atom_beyond_those_A": 3.77, "Voronoi_volume_A3": 14.1, "from_the_nearest_Rh_site_A": 0.01, "Bader_charge_e": 0.66}, "emptiest_Rh_site_before_it_was_emptied": {"neighbours_A": {"Rh": [2.69, 2.69, 2.69, 2.69, 2.69, 2.69, 2.69, 2.69, 2.69, 2.69, 2.69, 2.69]}, "next_atom_beyond_those_A": 3.8, "Voronoi_volume_A3": 13.7}, "nearest_atom_to_that_site_now_A": 2.61, "Re_to_that_A": 2.68, "over_the_lowest_form_eV": {"r²SCAN": 0.13}}], "lowest_form_over_the_lowest_state_of_Re_here_eV": {"r²SCAN": 1.76, "PBEsol": 1.99, "RPBE": 1.65}, "main_hops": [{"hop": 1, "between_forms": ["D", "D"], "atoms_that_move_A": [["Re", 2.67]], "Re_at_the_top": {"neighbours_A": {"Rh": [2.42, 2.42, 2.43, 2.43, 2.87, 2.87, 2.91, 2.91]}, "next_atom_beyond_those_A": 3.53, "Voronoi_volume_A3": 16.8, "Bader_charge_e": 0.69, "moment_muB": 0.84}, "top_over_its_two_ends_eV": {"r²SCAN": [2.55, 2.55]}, "top_over_the_lowest_form_eV": {"r²SCAN": 2.68}}], "lowest_route_in_any_direction": {"hops_in_a_repeat": 4, "repeat_A": 2.69, "highest_hop": 1, "migration_barrier_eV": {"r²SCAN": 2.68, "PBEsol": 2.84, "RPBE": 2.55}}}, {"defect": "Re as an interstitial, or on a site beside an interstitial Rh atom", "not_calculated": "The learned potential put this defect's forms, and any routes that it found, over 1 eV above another's."}], "at_the_interface": [{"defect": "Re on a site", "searched": {"PET-MAD": {"starts": 42, "forms": 26}, "r²SCAN": {"forms": 3}}, "forms": [{"form": "A", "Re": {"height_A": -0.92, "neighbours_A": {"O": [1.89]}, "next_atom_beyond_those_A": 2.59, "Voronoi_volume_A3": 12.2, "from_the_nearest_Rh_site_A": 0.06, "Bader_charge_e": 1.07}, "host_atoms_well_off_their_sites": 1, "over_the_lowest_form_eV": {"r²SCAN": 0.0}}], "lowest_form_over_the_lowest_state_of_Re_here_eV": {"r²SCAN": 0.0, "PBEsol": 0.14, "RPBE": 0.28}}, {"defect": "Re in place of Rh, with one Rh vacancy", "searched": {"PET-MAD": {"starts": 292, "forms": 350, "paths": 367}, "r²SCAN": {"forms": 43, "paths": 12, "further_tops_looked_at": 16}}, "forms": [{"form": "A", "Re": {"height_A": -0.9, "neighbours_A": {"O": [1.9]}, "next_atom_beyond_those_A": 2.57, "Voronoi_volume_A3": 12.3, "from_the_nearest_Rh_site_A": 0.05, "Bader_charge_e": 1.06}, "emptiest_Rh_site_before_it_was_emptied": {"height_A": 1.38, "neighbours_A": {"O": [1.97, 2.06, 2.07, 2.1]}, "next_atom_beyond_those_A": 2.46, "Voronoi_volume_A3": 12.4}, "nearest_atom_to_that_site_now_A": 1.91, "Re_to_that_A": 3.38, "host_atoms_well_off_their_sites": 1, "over_the_lowest_form_eV": {"r²SCAN": 0.0}}, {"form": "B", "Re": {"height_A": -0.89, "neighbours_A": {"O": [1.9]}, "next_atom_beyond_those_A": 2.6, "Voronoi_volume_A3": 12.4, "from_the_nearest_Rh_site_A": 0.04, "Bader_charge_e": 1.06}, "emptiest_Rh_site_before_it_was_emptied": {"height_A": 1.38, "neighbours_A": {"O": [1.97, 2.06, 2.07, 2.1]}, "next_atom_beyond_those_A": 2.46, "Voronoi_volume_A3": 12.4}, "nearest_atom_to_that_site_now_A": 1.71, "Re_to_that_A": 3.4, "host_atoms_well_off_their_sites": 1, "over_the_lowest_form_eV": {"r²SCAN": 0.04}}, {"form": "C", "Re": {"height_A": -1.07, "neighbours_A": {"O": [1.94]}, "next_atom_beyond_those_A": 2.49, "Voronoi_volume_A3": 13.1, "from_the_nearest_Rh_site_A": 0.07, "Bader_charge_e": 1.0}, "emptiest_Rh_site_before_it_was_emptied": {"height_A": -1.0, "neighbours_A": {"O": [2.17]}, "next_atom_beyond_those_A": 2.61, "Voronoi_volume_A3": 13.4}, "nearest_atom_to_that_site_now_A": 2.05, "Re_to_that_A": 2.73, "host_atoms_well_off_their_sites": 1, "over_the_lowest_form_eV": {"r²SCAN": 0.95}}, {"form": "D", "Re": {"height_A": -0.89, "neighbours_A": {"O": [2.04, 2.11]}, "next_atom_beyond_those_A": 2.56, "Voronoi_volume_A3": 12.3, "from_the_nearest_Rh_site_A": 0.21, "Bader_charge_e": 1.14}, "emptiest_Rh_site_before_it_was_emptied": {"height_A": -1.01, "neighbours_A": {"O": [2.04]}, "next_atom_beyond_those_A": 2.59, "Voronoi_volume_A3": 13.3}, "nearest_atom_to_that_site_now_A": 1.75, "Re_to_that_A": 2.62, "host_atoms_well_off_their_sites": 1, "over_the_lowest_form_eV": {"r²SCAN": 1.32}}], "lowest_form_over_the_lowest_state_of_Re_here_eV": {"r²SCAN": 0.38, "PBEsol": 0.0, "RPBE": 0.0}, "main_hops": [{"hop": 1, "between_forms": ["C", "D"], "atoms_that_move_A": [["Re", 2.64]], "Re_at_the_top": {"height_A": -1.07, "neighbours_A": {"O": [1.89]}, "next_atom_beyond_those_A": 2.38, "Voronoi_volume_A3": 14.3, "Bader_charge_e": 1.12, "moment_muB": 0.76}, "top_over_its_two_ends_eV": {"r²SCAN": [2.06, 1.69]}, "top_over_the_lowest_form_eV": {"r²SCAN": 3.01}}], "lowest_route_along_[-101]": {"hops_in_a_repeat": 26, "repeat_A": {"[-101]": 2.69, "[1-21]": 9.31}, "highest_hop": 1, "migration_barrier_eV": {"r²SCAN": 3.01, "PBEsol": 3.72, "RPBE": 3.3}}, "lowest_route_along_[1-21]": {"hops_in_a_repeat": 26, "repeat_A": {"[-101]": 2.69, "[1-21]": 9.31}, "highest_hop": 1, "migration_barrier_eV": {"r²SCAN": 3.01, "PBEsol": 3.72, "RPBE": 3.3}}}, {"defect": "Re as an interstitial, or on a site beside an interstitial Rh atom", "searched": {"PET-MAD": {"starts": 316, "forms": 168, "paths": 801}, "r²SCAN": {"forms": 36, "paths": 13, "further_tops_looked_at": 22}}, "forms": [{"form": "A", "Re": {"height_A": -0.97, "neighbours_A": {"O": [1.94]}, "next_atom_beyond_those_A": 2.57, "Voronoi_volume_A3": 12.3, "from_the_nearest_Rh_site_A": 0.06, "Bader_charge_e": 1.03}, "Rh_atom_farthest_off_a_site": {"height_A": 1.04, "neighbours_A": {"O": [1.98, 2.02]}, "next_atom_beyond_those_A": 2.26, "Voronoi_volume_A3": 13.0, "from_the_nearest_Rh_site_A": 2.24}, "Re_to_that_A": 4.12, "host_atoms_well_off_their_sites": 2, "over_the_lowest_form_eV": {"r²SCAN": 0.0}}, {"form": "B", "Re": {"height_A": 0.88, "neighbours_A": {"O": [1.88, 1.97, 1.98]}, "next_atom_beyond_those_A": 2.27, "Voronoi_volume_A3": 10.8, "from_the_nearest_Rh_site_A": 2.02, "Bader_charge_e": 1.65}, "host_atoms_well_off_their_sites": 4, "over_the_lowest_form_eV": {"r²SCAN": 0.82}}, {"form": "C", "Re": {"height_A": 0.65, "neighbours_A": {"O": [1.82, 1.9]}, "next_atom_beyond_those_A": 2.28, "Voronoi_volume_A3": 11.9, "from_the_nearest_Rh_site_A": 2.02, "Bader_charge_e": 1.44}, "host_atoms_well_off_their_sites": 1, "over_the_lowest_form_eV": {"r²SCAN": 2.16}}], "lowest_form_over_the_lowest_state_of_Re_here_eV": {"r²SCAN": 1.07, "PBEsol": 1.49, "RPBE": 1.67}, "main_hops": [{"hop": 1, "between_forms": ["B", "C"], "atoms_that_move_A": [["Re", 1.64], ["O", 1.05], ["O", 0.98], ["O", 0.85], ["O", 0.84]], "Re_at_the_top": {"height_A": 0.78, "neighbours_A": {"O": [1.82, 1.98]}, "next_atom_beyond_those_A": 2.26, "Voronoi_volume_A3": 11.4, "Bader_charge_e": 1.53, "moment_muB": 0.56}, "top_over_its_two_ends_eV": {"r²SCAN": [1.67, 0.33]}, "top_over_the_lowest_form_eV": {"r²SCAN": 2.49}}], "lowest_route_along_[-101]": {"hops_in_a_repeat": 8, "repeat_A": {"[-101]": 9.41, "[1-21]": 2.33}, "highest_hop": 1, "migration_barrier_eV": {"r²SCAN": 2.49, "PBEsol": 2.39, "RPBE": 1.99}}, "lowest_route_along_[1-21]": {"hops_in_a_repeat": 8, "repeat_A": {"[-101]": 9.41, "[1-21]": 2.33}, "highest_hop": 1, "migration_barrier_eV": {"r²SCAN": 2.49, "PBEsol": 2.39, "RPBE": 1.99}}}], "result": {"in the perfect crystal": {"carried_in_r²SCAN_by": "Re in place of Rh, with one Rh vacancy", "activation_energy_eV": {"r²SCAN": 4.43, "PBEsol": 4.83, "RPBE": 4.2}}, "along [-101]": {"carried_in_r²SCAN_by": "Re in place of Rh, with one Rh vacancy", "activation_energy_eV": {"r²SCAN": 3.39, "PBEsol": 3.72, "RPBE": 3.3}}, "along [1-21]": {"carried_in_r²SCAN_by": "Re in place of Rh, with one Rh vacancy", "activation_energy_eV": {"r²SCAN": 3.39, "PBEsol": 3.72, "RPBE": 3.3}}, "segregation_energy_eV_negative_if_bound": {"r²SCAN": -0.73, "PBEsol": -0.79, "RPBE": -0.99}, "easiest_top_over_the_lowest_state_in_the_perfect_crystal_eV": {"r²SCAN": 2.66, "PBEsol": 2.92, "RPBE": 2.31}, "easiest_direction_less_the_perfect_crystal_eV": {"r²SCAN": -1.05, "PBEsol": -1.11, "RPBE": -0.9}, "agreement": "The methods agree on the sign. In r²SCAN, PBEsol and RPBE the activation energy is lower along the interface. They span 0.21 eV, or 19% of the largest.", "with_the_segregation_energy_counted": {"about": "That difference plus the segregation energy is the change in the activation energy of the flux of Re, while it's dilute and in equilibrium with the perfect crystal. A strongly bound one soon fills its sites, and then gains less.", "easiest_direction_less_the_perfect_crystal_eV": {"r²SCAN": -1.77, "PBEsol": -1.91, "RPBE": -1.89}, "agreement": "The methods agree on the sign. In r²SCAN, PBEsol and RPBE that flux has a lower activation energy along the interface. They span 0.14 eV, or 7% of the largest."}, "log10_rates": {"about": "The common logarithm of (kT/h) exp(−E/kT), per second, with that activation energy as E. The prefactor is assumed, and entropies and correlation are left out, so it may be off by a few powers of ten.", "at_100_C": {"easiest direction": {"r²SCAN": -32.9, "PBEsol": -37.4, "RPBE": -31.7, "spread": 5.7}, "perfect crystal": {"r²SCAN": -46.9, "PBEsol": -52.3, "RPBE": -43.8, "spread": 8.5}}, "at_400_C": {"easiest direction": {"r²SCAN": -12.2, "PBEsol": -14.7, "RPBE": -11.6, "spread": 3.1}, "perfect crystal": {"r²SCAN": -20.0, "PBEsol": -23.0, "RPBE": -18.3, "spread": 4.7}}}}, "structures": {"of": "Re in place of Rh, with one Rh vacancy, at the interface, relaxed in r²SCAN", "cell_A": [[9.4058, 2.3273, 0.0], [-6.7184, 6.982, 0.0], [1.2485, 0.1723, 25.9086]], "interface_at_z_A": 12.95, "symbols": "Si Si Si Si O O O O O O O O Rh Rh Rh Rh Rh Rh Rh Rh Rh Rh Rh Rh Rh O O O O O O O O Si Si Si Si O O O O O O O O Si Si Si Si O O O O O O O O Si Si Si Si O O O O O O O O Si Si Si Si O O O O O O O O Rh Rh Rh Rh Rh Rh Rh Rh Rh Rh Rh Rh Rh Rh Rh Rh Rh Rh Rh Rh Rh Rh Rh Rh Rh Rh Rh Rh Rh Rh Rh Rh Rh Rh Rh Rh Rh Rh Rh Rh Rh Rh Rh Rh Rh Rh Rh Rh Rh Rh Rh Rh Rh Rh Rh Rh Rh Rh Rh Rh Rh Rh Rh Rh Rh Rh Rh Rh Rh Rh Rh Rh Rh Rh Rh Rh Rh Re", "lowest_form_A": [[6.76, 2.8, 22.11], [3.54, 5.82, 22.06], [2.09, 1.31, 22.21], [-1.37, 5.14, 22.06], [6.55, 1.61, 23.21], [3.37, 4.38, 22.75], [-4.51, 6.91, 23.08], [-1.42, 3.8, 22.94], [-1.53, 6.42, 23.09], [1.36, 2.38, 23.24], [3.61, 6.9, 23.31], [6.4, 4.16, 22.87], [-2.98, 6.44, 24.56], [2.43, 1.87, 24.94], [1.06, 4.14, 24.84], [-0.33, 6.39, 24.82], [5.12, 1.81, 24.82], [3.71, 4.15, 24.73], [2.33, 6.46, 24.86], [1.05, 8.77, 24.84], [6.4, 4.16, 24.82], [5.03, 6.44, 24.83], [3.72, 8.83, 24.82], [-0.25, 1.8, 24.83], [-1.66, 4.07, 24.86], [5.11, 1.33, 13.67], [1.15, 3.91, 13.76], [9.26, 1.68, 14.02], [5.54, 5.9, 13.63], [0.18, 6.31, 13.75], [3.96, 3.66, 13.76], [-4.09, 6.1, 13.94], [7.95, 4.03, 13.98], [0.98, 5.26, 14.7], [4.46, 2.42, 14.72], [-3.72, 4.72, 14.78], [8.88, 3.02, 14.85], [5.58, 3.04, 15.69], [2.37, 5.91, 15.22], [0.79, 1.51, 15.35], [-2.26, 4.94, 15.41], [0.21, 4.87, 16.06], [3.35, 1.67, 15.63], [4.76, 6.56, 15.99], [8.12, 2.53, 16.19], [6.64, 2.52, 16.8], [3.32, 6.09, 16.52], [1.97, 1.44, 16.44], [-1.27, 4.69, 16.66], [-0.49, 8.01, 17.23], [3.38, 4.69, 17.33], [-4.84, 6.98, 17.2], [-1.4, 3.19, 17.24], [-1.51, 5.73, 17.87], [1.86, 2.57, 17.59], [2.91, 7.24, 17.58], [6.59, 3.48, 18.09], [-0.97, 7.13, 18.49], [2.56, 3.78, 18.39], [3.71, 8.46, 18.3], [7.29, 4.87, 18.53], [-2.16, 7.86, 19.3], [1.4, 4.62, 19.13], [9.28, 2.34, 19.03], [6.15, 5.88, 19.0], [0.28, 6.94, 19.49], [3.58, 3.27, 19.53], [4.73, 7.97, 19.45], [-1.07, 2.3, 19.74], [1.05, 5.74, 20.24], [4.36, 2.11, 20.33], [5.68, 6.89, 20.16], [9.1, 3.32, 20.3], [5.79, 2.62, 20.83], [2.37, 6.26, 21.02], [1.16, 1.3, 20.88], [-2.48, 5.28, 20.9], [0.08, 5.14, 21.37], [3.56, 1.66, 21.66], [4.91, 6.01, 21.26], [8.27, 2.68, 21.53], [-2.9, 5.52, 1.06], [2.52, 0.87, 1.05], [1.17, 3.2, 1.12], [-0.2, 5.52, 1.03], [-1.53, 7.84, 1.12], [3.84, 3.2, 1.04], [2.5, 5.52, 1.12], [1.17, 7.86, 1.05], [6.54, 3.21, 1.04], [5.16, 5.52, 1.05], [3.86, 7.86, 1.06], [-0.18, 0.85, 1.11], [-1.54, 3.2, 1.11], [-1.52, 4.72, 3.29], [-2.84, 7.05, 3.3], [2.52, 2.4, 3.26], [1.17, 4.74, 3.28], [-0.17, 7.05, 3.26], [5.21, 2.4, 3.29], [3.86, 4.73, 3.27], [2.52, 7.05, 3.3], [7.89, 2.39, 3.26], [6.56, 4.72, 3.28], [-4.2, 4.74, 3.25], [-5.54, 7.05, 3.26], [-0.17, 2.4, 3.28], [-0.15, 3.96, 5.47], [-1.49, 6.28, 5.48], [3.88, 1.63, 5.49], [2.54, 3.95, 5.47], [1.2, 6.29, 5.47], [6.57, 1.63, 5.47], [5.22, 3.95, 5.46], [3.88, 6.28, 5.48], [2.54, 8.61, 5.48], [7.91, 3.96, 5.47], [-2.84, 3.95, 5.48], [-4.18, 6.28, 5.48], [1.2, 1.62, 5.47], [1.2, 3.18, 7.67], [-0.12, 5.52, 7.65], [-1.46, 7.84, 7.66], [3.89, 3.17, 7.69], [2.56, 5.5, 7.71], [1.22, 7.84, 7.68], [6.59, 3.18, 7.68], [5.24, 5.5, 7.64], [3.91, 7.84, 7.69], [-0.14, 0.86, 7.65], [-1.47, 3.19, 7.69], [-2.81, 5.5, 7.69], [2.55, 0.85, 7.69], [2.57, 2.39, 9.89], [1.26, 4.71, 9.9], [-0.11, 7.05, 9.82], [5.25, 2.4, 9.84], [3.9, 4.71, 9.87], [2.58, 7.04, 9.92], [7.93, 2.37, 9.91], [6.58, 4.7, 9.87], [5.26, 7.08, 9.89], [-5.48, 7.02, 9.91], [-0.13, 2.37, 9.86], [-1.43, 4.7, 9.9], [-2.8, 7.0, 9.9], [3.89, 1.53, 12.0], [2.57, 3.96, 12.27], [1.23, 6.34, 12.0], [6.53, 1.65, 12.04], [5.24, 3.95, 11.99], [3.96, 6.32, 12.05], [2.6, 8.6, 12.08], [7.95, 3.94, 12.04], [-2.76, 3.95, 11.98], [1.27, 1.57, 12.01], [-0.1, 3.93, 12.02], [-1.45, 6.22, 12.05], [-4.14, 6.3, 12.05]], "top_of_the_easiest_route_A": [[6.76, 2.8, 22.11], [3.54, 5.82, 22.06], [2.09, 1.31, 22.21], [-1.37, 5.14, 22.06], [6.55, 1.61, 23.21], [3.37, 4.38, 22.75], [-4.51, 6.91, 23.08], [-1.42, 3.8, 22.94], [-1.53, 6.42, 23.09], [1.36, 2.38, 23.24], [3.61, 6.9, 23.31], [6.4, 4.16, 22.87], [-2.98, 6.44, 24.56], [2.43, 1.87, 24.94], [1.06, 4.14, 24.84], [-0.33, 6.39, 24.82], [5.12, 1.81, 24.82], [3.71, 4.15, 24.73], [2.33, 6.46, 24.86], [1.05, 8.77, 24.84], [6.4, 4.16, 24.82], [5.03, 6.44, 24.83], [3.72, 8.83, 24.82], [-0.25, 1.8, 24.83], [-1.66, 4.07, 24.86], [5.1, 1.42, 13.66], [1.14, 4.08, 13.86], [9.46, 1.84, 13.98], [5.89, 5.77, 13.66], [0.43, 6.64, 14.15], [3.96, 3.71, 13.61], [-3.65, 6.06, 14.18], [8.09, 4.17, 13.94], [1.21, 5.38, 14.85], [4.44, 2.6, 14.67], [-3.44, 4.57, 14.81], [8.95, 3.13, 14.82], [5.6, 3.17, 15.62], [2.7, 5.88, 15.23], [0.8, 1.62, 15.45], [-1.87, 4.73, 15.36], [0.52, 4.97, 16.26], [3.38, 1.8, 15.6], [5.1, 6.43, 16.07], [8.11, 2.56, 16.09], [6.65, 2.61, 16.72], [3.59, 6.09, 16.57], [2.03, 1.54, 16.47], [-0.98, 4.67, 16.76], [-0.52, 8.11, 17.18], [3.54, 4.75, 17.45], [-4.71, 7.09, 17.24], [-1.18, 3.21, 17.36], [-1.45, 5.8, 17.82], [1.94, 2.67, 17.61], [3.11, 7.32, 17.48], [6.63, 3.56, 18.02], [-0.94, 7.21, 18.45], [2.63, 3.86, 18.44], [3.81, 8.54, 18.29], [7.34, 4.89, 18.57], [-2.16, 7.9, 19.26], [1.44, 4.71, 19.12], [9.32, 2.38, 18.99], [6.2, 5.94, 18.98], [0.31, 7.01, 19.45], [3.57, 3.32, 19.62], [4.77, 8.02, 19.47], [-1.1, 2.28, 19.82], [1.06, 5.81, 20.24], [4.36, 2.12, 20.35], [5.69, 6.9, 20.16], [9.11, 3.29, 20.32], [5.81, 2.62, 20.82], [2.36, 6.3, 21.05], [1.17, 1.28, 20.88], [-2.5, 5.29, 20.91], [0.06, 5.18, 21.33], [3.57, 1.63, 21.66], [4.89, 5.99, 21.21], [8.27, 2.63, 21.53], [-2.92, 5.53, 1.06], [2.51, 0.87, 1.05], [1.16, 3.21, 1.11], [-0.22, 5.52, 1.03], [-1.54, 7.84, 1.12], [3.83, 3.2, 1.04], [2.48, 5.52, 1.11], [1.15, 7.86, 1.05], [6.52, 3.21, 1.04], [5.14, 5.53, 1.05], [3.85, 7.86, 1.06], [-0.19, 0.85, 1.11], [-1.56, 3.2, 1.11], [-1.56, 4.73, 3.29], [-2.88, 7.06, 3.3], [2.49, 2.4, 3.26], [1.14, 4.74, 3.27], [-0.21, 7.05, 3.28], [5.18, 2.4, 3.28], [3.83, 4.73, 3.26], [2.48, 7.05, 3.29], [7.86, 2.4, 3.25], [6.52, 4.73, 3.26], [-4.24, 4.74, 3.24], [-5.57, 7.06, 3.26], [-0.2, 2.41, 3.27], [-0.2, 3.96, 5.46], [-1.55, 6.28, 5.49], [3.82, 1.64, 5.48], [2.49, 3.96, 5.46], [1.15, 6.28, 5.49], [6.51, 1.63, 5.46], [5.17, 3.96, 5.46], [3.83, 6.28, 5.47], [2.49, 8.61, 5.48], [7.86, 3.95, 5.44], [-2.9, 3.96, 5.46], [-4.24, 6.29, 5.48], [1.15, 1.64, 5.46], [1.15, 3.2, 7.66], [-0.19, 5.51, 7.67], [-1.56, 7.83, 7.66], [3.82, 3.2, 7.7], [2.5, 5.51, 7.71], [1.15, 7.84, 7.67], [6.51, 3.17, 7.62], [5.17, 5.52, 7.64], [3.83, 7.83, 7.7], [-0.19, 0.87, 7.65], [-1.52, 3.2, 7.62], [-2.9, 5.49, 7.69], [2.47, 0.85, 7.68], [2.51, 2.4, 9.87], [1.19, 4.74, 9.9], [-0.23, 7.07, 9.82], [5.18, 2.42, 9.8], [3.86, 4.68, 10.03], [2.43, 7.08, 9.88], [7.84, 2.4, 9.87], [6.6, 4.68, 9.76], [5.23, 6.99, 10.0], [-5.57, 7.02, 9.9], [-0.18, 2.41, 9.84], [-1.52, 4.69, 9.86], [-2.91, 7.03, 9.84], [3.82, 1.63, 11.93], [2.41, 4.03, 12.25], [1.0, 6.45, 12.08], [6.44, 1.77, 11.97], [3.59, 6.43, 12.06], [2.45, 8.71, 12.04], [7.84, 4.02, 11.99], [-4.22, 6.32, 12.11], [1.18, 1.64, 11.98], [-0.16, 3.99, 12.02], [-1.61, 6.21, 11.88], [-1.61, 6.53, 14.32], [-3.79, 2.87, 11.89]]}, "notes_on_the_results": {"doubts": ["For Re in place of Rh, with one Rh vacancy, at the interface: the final single point at its highest point along [-101] is magnetic, which lowers it by 0.06 eV in r²SCAN, and it wasn't relaxed in that state.", "For Re in place of Rh, with one Rh vacancy, at the interface: the final single point at its highest point along [1-21] is magnetic, which lowers it by 0.06 eV in r²SCAN, and it wasn't relaxed in that state.", "For Re in place of Rh, with one Rh vacancy, in the perfect crystal: the final single point at its highest point in any direction is magnetic, which lowers it by 0.09 eV in r²SCAN, and it wasn't relaxed in that state."]}, "run_times": ["search for forms and paths on the learned potential PET-MAD, 29 runs (107 to 161 atoms): 3 to 2,970 s each on 8 vCPUs (AMD EPYC, Intel Xeon).", "search for forms and paths on the learned potential PET-MAD, 2 runs (159 to 161 atoms): 9,395 to 11,373 s each on 16 vCPUs (AMD EPYC).", "force constants on the learned potential PET-MAD, from which DFT's optimiser starts, 29 runs (159 to 161 atoms): 59 to 303 s each on 8 vCPUs (AMD EPYC, Intel Xeon).", "r²SCAN relaxations of forms, paths and saddles in the DFT code, 38 runs (159 to 161 atoms): 14 to 332 s each on one H100.", "r²SCAN single point, with a search for lower electronic states, in the DFT code, 17 runs (107 to 161 atoms): 41 to 76 s each on one H100.", "PBEsol stresses of the perfect crystal, for its lattice, in the DFT code (1 atoms): 6 s on 16 vCPUs (AMD EPYC).", "PBEsol single point, with a search for lower electronic states, in the DFT code, 12 runs (107 to 161 atoms): 22 to 43 s each on one H100.", "RPBE stresses of the perfect crystal, for its lattice, in the DFT code (1 atoms): 5 s on 16 vCPUs (AMD EPYC).", "RPBE single point, with a search for lower electronic states, in the DFT code, 11 runs (107 to 161 atoms): 24 to 53 s each on one H100.", "RPBE single point, with a search for lower electronic states, in the DFT code (160 atoms): 27 s on one H200.", "r²SCAN relaxations of forms, paths and saddles in the DFT code, 6 runs (107 to 108 atoms): 221 to 1,046 s each on 8 vCPUs (AMD EPYC, AMD EPYC 9755).", "r²SCAN single point, with a search for lower electronic states, in the DFT code (108 atoms): 37 s on one H200."]}